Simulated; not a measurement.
{"material": "amorphous Hf₂Si₂O₅N₂", "defect": "As in place of Si", "method": "These results are calculated by density functional theory, in the hybrid HSE06 unless a key names another functional. The film is modelled by 6 periodic cells, with no surface, which were chosen from 12 for a low energy, a wide gap and few dangling bonds. First the learned potential PET-MAD-S 1.6 quenched them from the melt at about 70 K/ps, with springs to keep hot anions from pairing. r²SCAN then aged each by keeping whichever of over 100 local disturbances lowered it, and r²SCAN+rVV10 relaxed it to zero stress. Plain r²SCAN then relaxed its atoms once more. Each site is a random Si atom of a cell. The film only relaxes about the defect, and isn't melted or annealed with it, so an impurity that was there during growth may be bonded otherwise. Our plane-wave PAW DFT code relaxed each charge at fixed volume and spin, first in r²SCAN (500 eV) from distorted starts and from the neighbouring charges' structures, and then in HSE06 (450 eV) from the best of those, at Γ. Spin–orbit coupling and zero-point motion are left out. Charged cells have Kumagai and Oba's correction, and vertical levels that of Gake et al., both in our own code, with the film's dielectric constants from perturbation theory in r²SCAN, at Γ in one to three of its cells.", "known_error": "In our tests, mostly on vacancies, H and main-group guests in oxides and nitrides, a site's thermodynamic level in HSE06 moved by 0.05 eV in VASP at the same structures (root mean square), by 0.2 in a cell four times as large, and by 0.2 with 60% more starts, which moved a mean of six sites by 0.1. Most hardly moved, and a few by 1 eV or more. Those starts moved HSE06's vertical levels by 0.4 eV, and formation energies in both HSE06 and r²SCAN by 0.2, apart from two sites in Si₃N₄. Where we compared them, HSE06's gaps of such cells lay from about 1.5 eV under measured ones (SiO₂ and AlN) to about 1 over (Nb₂O₅), so whether a level near an edge is in a real film's gap isn't settled.", "check_against_measurements": "We found no measured level of an identified defect in an amorphous nitride. In HSE06, eleven vertical levels in amorphous oxides were 0.9 eV from measured absorption, photoemission and detrapping energies (root mean square), which misses our bar of 0.6, though an absorption also has the attraction that these leave out. The error in a change was 1.2 eV, against 2.1 for predicting none. HSE06's thermodynamic levels in two silicate glasses failed against redox potentials in melts: under 80% of pairs were in order, and changes were worse than predicting none. A melt compensates each charge and these cells don't, and the errors follow the defect's charge, by about 1 eV for each unit.", "definitions": "A level is the Fermi level at which two relaxed charges are equal in energy, whatever barrier lies between them. A vertical level keeps the atoms of its first charge, and has no attraction between electron and hole. Each method's edges are its own highest filled and lowest empty levels of the same cell with nothing added. They can be tail states, and they and the film's own traps can lie on the miscoordinated atoms that a fast quench leaves. U is the level at which a charge gains an electron less that at which it loses one. It is given only at sites where every carrier is on or beside the defect, and the spin on the As changes in both steps with no bond between anions made or broken, so its mean needn't be the difference of the mean levels. A carrier counts as spread if under about half of it lies in a sphere of 15 atoms' volume. So small a cell can't hold a shallow, hydrogen-like state. A state with no unpaired electron is spin-restricted. Each method has its own state of each charge, which is the lowest that it found, except that one with a spread carrier has to be 0.7 eV lower to count, and one with a carrier trapped elsewhere 0.5 eV. Charges that weren't tried can be lower, as the film itself can trap further carriers. A bond is any contact within 0.45 Å of the covalent radii's sum that no third atom bridges at over 80°. Formation energies have the Fermi level at the method's own valence edge, and exchange atoms with black As and Si. They leave out what the glass itself gained, where undoing the defect shows a gain. If the As held all the change, its formal valence would be the charge plus 4. An atom's spin or share is that in its Voronoi cell.", "charges_tried": ["+1", "0", "−1"], "site": "3 of 6", "place_angstrom": [0.38, 0.22, 2.14], "bonds_of_the_Si_that_was_there_in_r2scan": "O at 1.60, O at 1.63, O at 1.69, N at 1.69 Å", "the_host_cells_atoms_by_number_of_bonds_in_r2scan": {"Hf": {"5": 3, "6": 10, "7": 6, "8": 1}, "N": {"3": 8, "4": 12}, "O": {"2": 19, "3": 29, "4": 2}, "Si": {"4": 20}}, "structure_before_relaxing_made_from_the_r2scan_host": {"lattice_angstrom": [[11.173, -0.176, -0.069], [-0.179, 10.905, -0.076], [-0.07, -0.076, 11.481]], "positions_angstrom": {"Hf1": [9.82, 8.28, 0.69], "Hf2": [6.39, 10.63, 3.7], "Hf3": [3.21, 0.43, 2.74], "Hf4": [1.34, 8.07, 3.59], "Hf5": [1.79, 8.19, 10.33], "Hf6": [5.56, 7.29, 6.98], "Hf7": [5.02, 3.92, 2.46], "Hf8": [0.6, 6.17, 7.95], "Hf9": [10.5, 5.46, 2.31], "Hf10": [8.42, 5.91, 7.16], "Hf11": [3.77, 10.14, 5.66], "Hf12": [1.84, 3.45, 2.27], "Hf13": [9.34, 8.34, 8.86], "Hf14": [0.58, 10.73, 4.97], "Hf15": [7.4, 6.37, 3.82], "Hf16": [4.96, 10.08, 8.61], "Hf17": [9.96, 3.58, 8.81], "Hf18": [3.8, 6.68, 1.12], "Hf19": [6.39, 7.44, 10.22], "Hf20": [0.14, 4.32, 5.33], "N21": [3.0, 10.17, 9.88], "N22": [1.26, 10.11, 2.89], "N23": [10.41, 0.23, 6.31], "N24": [4.33, 10.01, 3.67], "N25": [6.77, 5.69, 5.77], "N26": [5.77, 7.52, 0.62], "N27": [3.21, 7.57, 2.92], "N28": [-0.15, 3.75, 3.24], "N29": [8.05, 8.77, 10.76], "N30": [10.16, 4.67, 6.95], "N31": [0.41, 4.94, 9.56], "N32": [5.6, 9.84, 10.6], "N33": [5.9, 3.23, 7.0], "N34": [0.13, 6.4, 4.53], "N35": [2.65, 0.86, 4.87], "N36": [6.21, 8.26, 3.45], "N37": [6.58, 3.26, 1.05], "N38": [10.32, 7.41, 7.2], "N39": [2.17, 6.42, 11.23], "N40": [5.38, 3.5, 9.83], "O41": [4.33, 7.89, 5.35], "O42": [5.39, 3.59, 4.41], "O43": [4.85, 5.0, 0.46], "O44": [5.8, 5.7, 2.91], "O45": [6.05, 0.85, 8.27], "O46": [3.55, 0.02, 7.58], "O47": [10.53, 1.79, 8.65], "O48": [4.35, 5.33, 6.32], "O49": [3.27, 4.53, 8.61], "O50": [7.12, 5.39, 10.91], "O51": [9.33, 2.32, 4.76], "O52": [8.28, 7.71, 2.04], "O53": [7.72, 0.86, 0.13], "O54": [3.26, 2.95, 6.56], "O55": [5.73, 0.74, 5.55], "O56": [3.17, 4.92, 2.18], "O57": [9.19, 3.77, 10.67], "O58": [1.89, 7.54, 8.53], "O59": [3.61, 2.39, 2.49], "O60": [2.57, 3.73, 10.94], "O61": [8.31, -0.14, 4.65], "O62": [9.6, 10.22, 8.66], "O63": [3.36, 8.66, 0.29], "O64": [2.17, 3.65, 4.31], "O65": [8.97, 2.17, 2.0], "O66": [6.62, 1.28, 2.65], "O67": [8.96, 6.23, 9.4], "O68": [0.69, 4.64, 0.92], "O69": [8.75, 5.17, 3.04], "O70": [10.76, 0.79, 3.36], "O71": [9.62, 6.13, 0.47], "O72": [10.89, 8.16, 10.39], "O73": [1.35, 1.44, 1.63], "O74": [0.79, 2.49, 5.97], "O75": [1.96, 9.22, 5.37], "O76": [1.73, 5.15, 6.59], "O77": [4.94, 7.91, 8.85], "O78": [6.12, 5.7, 8.39], "O79": [7.99, 1.48, 6.75], "O80": [5.44, 9.36, 6.83], "O81": [8.77, 7.02, 5.28], "O82": [7.54, 7.78, 7.85], "O83": [10.33, 10.18, 1.06], "O84": [6.92, 9.84, 1.54], "O85": [10.72, 8.76, 4.64], "O86": [3.07, 1.92, 9.27], "O87": [7.95, 4.03, 8.35], "O88": [1.12, 0.15, 8.35], "O89": [0.06, 7.61, 2.02], "O90": [4.17, 0.23, 1.01], "Si91": [2.61, 0.43, 8.86], "Si92": [5.66, 4.38, 5.75], "Si93": [6.31, 4.06, 8.46], "Si94": [2.3, 2.42, 5.38], "Si95": [6.02, 4.16, 11.29], "Si96": [10.72, 0.36, 7.96], "Si97": [9.03, 0.92, 5.64], "Si98": [1.39, 4.95, 10.96], "Si99": [10.34, 7.39, 5.42], "Si100": [8.78, 5.3, 10.76], "Si101": [3.14, 4.48, 7.02], "Si102": [9.96, 2.28, 3.25], "Si103": [7.15, 10.2, -0.09], "Si104": [4.07, 10.05, -0.21], "Si105": [6.72, 8.21, 1.81], "Si106": [4.5, 8.25, 3.76], "Si107": [7.47, 1.9, 1.4], "Si108": [3.61, 3.38, 9.73], "Si109": [6.37, 1.56, 6.84], "As110": [0.38, 0.22, 2.14]}}, "gap_in_hse06_ev": 4.3, "gap_in_r2scan_ev": 3.34, "levels": [{"charges": "+1/0", "above_valence_edge_in_hse06_ev": 2.27, "below_conduction_edge_in_hse06_ev": 2.04, "above_valence_edge_in_r2scan_ev": 1.51}, {"charges": "0/−1", "above_valence_edge_in_hse06_ev": 1.06, "below_conduction_edge_in_hse06_ev": 3.24, "above_valence_edge_in_r2scan_ev": 0.39}, {"charges": "+1/−1", "above_valence_edge_in_hse06_ev": 1.66, "below_conduction_edge_in_hse06_ev": 2.64, "above_valence_edge_in_r2scan_ev": 0.95}], "vertical_levels": [{"from_charge": "0", "to_charge": "+1", "above_valence_edge_in_hse06_ev": -0.16, "below_conduction_edge_in_hse06_ev": 4.46, "notes_on_hse06": ["Here it lies within the valence band."]}, {"from_charge": "0", "to_charge": "−1", "above_valence_edge_in_hse06_ev": 3.04, "below_conduction_edge_in_hse06_ev": 1.26}], "u_by_charge_in_hse06_ev": {"0": -1.2}, "states_in_hse06": [{"charge": "+1", "unpaired_electrons": 0, "lowest_of_the_charges_tried_at_fermi_levels": "below 1.66 eV", "formation_energy_in_r2scan_ev": 4.28, "correction_included_in_hse06_ev": 0.23, "bonds_of_the_added_As": "O at 1.66, O at 1.68, N at 1.72, O at 1.75 Å", "unpaired_electrons_tried_in_either_method": [0], "starts": {"HSE06": 1, "r²SCAN": 13}, "largest_force_ev_per_angstrom": 0.026}, {"charge": "0", "unpaired_electrons": 1, "carriers": "on or beside the defect", "formation_energy_in_r2scan_ev": 5.78, "bonds_of_the_added_As": "O at 1.76, N at 1.78, O at 1.84, O at 1.86 Å", "atoms_with_most_spin": [{"atom": "As110", "spin": 0.42}, {"atom": "O83", "spin": 0.21, "from_the_added_atom_angstrom": 1.8, "bonds": "As at 1.76, Hf at 1.96 Å"}, {"atom": "O73", "spin": 0.21, "from_the_added_atom_angstrom": 1.9, "bonds": "As at 1.86, Hf at 2.07, Hf at 2.22 Å"}], "other_minima": [{"uncorrected_energy_over_this_in_hse06_ev": 0.33, "unpaired_electrons": 1}], "unpaired_electrons_tried_in_either_method": [1], "starts": {"HSE06": 2, "r²SCAN": 12}, "largest_force_ev_per_angstrom": 0.028, "relaxed_positions_of_atoms_that_moved_over_0.15_angstrom": {"Hf1": [9.72, 8.14, 0.71], "O52": [8.17, 7.58, 2.03], "O73": [1.56, 1.56, 1.73], "O83": [9.86, 9.94, 1.48], "As110": [0.32, 0.18, 1.88]}}, {"charge": "−1", "unpaired_electrons": 0, "carriers": "on or beside the defect", "lowest_of_the_charges_tried_at_fermi_levels": "above 1.66 eV", "formation_energy_in_r2scan_ev": 6.18, "correction_included_in_hse06_ev": 0.06, "bonds_of_the_added_As": "O at 1.77, N at 1.81, O at 1.82, Hf at 3.37 Å", "other_minima": [{"uncorrected_energy_over_this_in_hse06_ev": 0.23, "unpaired_electrons": 0}], "unpaired_electrons_tried_in_either_method": [0, 2], "starts": {"HSE06": 2, "r²SCAN": 19}, "largest_force_ev_per_angstrom": 0.041, "relaxed_positions_of_atoms_that_moved_over_0.15_angstrom": {"Hf14": [0.42, 10.74, 4.72], "N22": [1.39, 10.05, 2.71], "O51": [9.39, 2.46, 4.8], "O70": [10.82, 0.87, 3.5], "O74": [0.81, 2.62, 6.16], "O75": [1.92, 9.15, 5.24], "O83": [10.23, 10.09, 1.18], "As110": [0.95, -0.26, 1.19]}}]}